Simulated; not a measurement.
{"step": "Al(CH3)* + H* → Al* + CH4*", "face": "Al₃Ta(110)", "about": "Part of a network of reactions for the thermal atomic layer deposition of Al3Ta on itself. The slab was cut from the crystal at rev-vdW-DF2's lattice (a = 3.846, c = 8.550 Å), and is 8.1 Å thick, with its lowest 57% of atoms held and Al outermost. In rev-vdW-DF2 it had the lowest surface energy of 23 endings of 9 low-index faces that aren't polar, each in its smallest cell, at chemical potentials midway between those of the film's equilibria with its two neighbouring solids. In rev-vdW-DF2's tests of this slab with Cl, CO and an adatom, a finer k-mesh than the energies' moved an energy of adsorption by up to 0.01 eV (0.7%), a wider cell (where the site was the same) by 0.01 eV (0.6%), and more held layers by 0.04 eV (2.3%), where the percentages are of those energies' mean size.", "method": "Plane-wave PAW DFT in our DFT code. rev-vdW-DF2 made the structures and vibrations, from starts that learned potentials proposed, and r²SCAN+rVV10, optB88-vdW and RPBE are single points on those structures. optB88-vdW is close kin to rev-vdW-DF2, so their agreement shows little, and RPBE has no dispersion, so it binds large fragments too weakly. A star marks what is adsorbed. Each fragment is alone in its cell on a clean face, where a film that grows is crowded and rough. Energies are electronic, with no zero-point energy unless they say so. The slab is Al66Ta18, with its lowest 48 atoms held, in a cell of 1.40 nm² by 25 Å, with a dipole correction. Its k-mesh is 2×2 shifted for structures and 3×3 for energies, which are extrapolated from a Gaussian smearing of 0.2 eV. Each energy had a search for lower electronic states. rev-vdW-DF2's also tested for a magnet, and the other methods have spin only where it found one. Wavenumbers are with the slab held still, so by the reduced mass the stretch of a bond to one of its atoms is too low, by up to about half where that atom is much the lighter. Reactants and products are each at their lowest found, and apart, from runs that aren't among those timed here. Atoms count as bonded within 1.22 times the sum of their covalent radii plus 0.1 Å, and hollows of different stacking aren't told apart.", "search": "The learned potential PET-MAD began 18 scans and 40 guesses with the bonds half made, and refined the lowest, which it also tried at 24 other places. Another learned potential climbed from 32 copies of the lowest tops. DFT tried 3 of the lowest paths, and a lower one may exist. Moves between sites and conformers are taken to be faster than the step. One calculator jumped between all these structures, which is the likely cause of any warning on its trajectory's energy.", "known_errors": ["Against 15 barriers of small molecules on Ru, Rh, Ir and NiAl, derived from measurements (three are those of functionals that match molecular beams, one of them RPBE), the mean absolute error was 0.41 eV (46% of the mean size) in rev-vdW-DF2, 0.50 (55%) in r²SCAN+rVV10, 0.35 (39%) in optB88-vdW and 0.16 (18%) in RPBE. On average rev-vdW-DF2 put the 7 from the gas 0.56 eV (77%) too low, the 5 splittings on the surface 0.29 eV (31%) too low and the 3 recombinations 0.28 eV (22%) too high. In rev-vdW-DF2, 29 differences between them of over 0.2 eV (0.87 on average) were 58% off, and 86% had the right sign. So rev-vdW-DF2 missed our pass mark (0.2 eV and 25%, with differences under 50% off and 85% right in sign). RPBE met it. Trends between faces are barely tested. No measured case had a halogen, a precursor or a large ligand, or was on Mo or a silicide.", "In all 26 whole reactions that were checked against tabulated enthalpies (of metal halides, carbonyls and RuO₄), all four methods put the way from the gaseous precursor to the film too far uphill, by a mean 1.6 to 1.9 eV a molecule (47% to 57% of the mean size). Their spread doesn't show this error, and how it's shared among the steps is unknown.", "A random 162 steps were searched again on PET-MAD alone, about three times as hard and from another seed. In rev-vdW-DF2 its top was over 0.1 eV lower (about 14% of a typical barrier) in 24, and that much higher in 11. Only 10 of the lower ones were converged saddles that lead to the products, and those were at most 0.5 eV lower.", "As a test of the program alone, VASP made r²SCAN+rVV10 single points on the same structures for 1099 steps of smaller fragments without spin. Its barriers differed from our DFT code's by a mean 0.004 eV (0.6% of their mean size), and by at most 0.03."], "outcome": "The top is a saddle that was converged on DFT's forces, with a negative curvature along its mode. DFT relaxations from its two sides gave the structures before and after it. Those could stop at 0.05 eV/Å, so either may be a shelf and no true minimum.", "top_above_the_reactants_eV": {"rev-vdW-DF2": 1.37, "r²SCAN+rVV10": 1.49, "optB88-vdW": 1.43, "RPBE": 1.41, "range": "0.12 eV, 8% of their mean size (0.12 eV without RPBE)"}, "reaction_energy_eV": {"rev-vdW-DF2": -0.59, "r²SCAN+rVV10": -0.53, "optB88-vdW": -0.58, "RPBE": -0.72, "range": "0.19 eV, 31% of their mean size (0.06 eV without RPBE)", "signs": "agree"}, "rates": {"about": "By transition-state theory, at kT/h over the highest in free energy of the top and the two sides, with no tunnelling, diffusion or count of equivalent paths. Where two fragments meet, a constant is per site, and is to be multiplied by both coverages. The adsorbate's atoms vibrate harmonically on a rigid slab, with imaginary modes and those under 50 cm⁻¹ raised to that, which understates the entropy of what is loosely bound.", "°C": [200, 300, 400], "forward": {"rev-vdW-DF2_zero_point_change_to_the_top_eV": -0.01, "rev-vdW-DF2_prefactor_over_the_top_at_300_°C_per_s": "3.0e+12", "log10_rate_constant_per_s": {"rev-vdW-DF2": [-2.0, 0.5, 2.3], "r²SCAN+rVV10": [-3.3, -0.5, 1.4], "optB88-vdW": [-2.6, 0.0, 1.9], "RPBE": [-2.5, 0.2, 2.0], "range": [1.3, 1.0, 0.9], "range_without_RPBE": [1.3, 1.0, 0.9]}}, "backward": {"rev-vdW-DF2_zero_point_change_to_the_top_eV": -0.13, "rev-vdW-DF2_prefactor_over_the_top_at_300_°C_per_s": "4.8e+10", "log10_rate_constant_per_s": {"rev-vdW-DF2": [-8.7, -5.4, -3.0], "r²SCAN+rVV10": [-9.3, -5.9, -3.4], "optB88-vdW": [-9.2, -5.8, -3.3], "RPBE": [-10.6, -6.9, -4.3], "range": [1.9, 1.5, 1.3], "range_without_RPBE": [0.6, 0.5, 0.4]}}}, "in_rev-vdW-DF2": {"apart": {"Al(CH3)*": "Al to 4 Al and 1 Ta", "H*": "H to 2 Al", "Al*": "Al to 5 Al", "CH4*": "no bond to the slab"}, "along_the_path": {"before": {"eV_against_the_top_on_the_structures_mesh": -2.06, "parting_Al1–C2_Å": 1.97, "forming_C2–H6_Å": 2.92, "bonded": "Al to 3 Al and 1 Ta; H to 1 Al"}, "top": {"eV_against_the_top_on_the_structures_mesh": 0.0, "parting_Al1–C2_Å": 2.24, "forming_C2–H6_Å": 1.43, "bonded": "Al to 3 Al and 1 Ta"}, "after": {"eV_against_the_top_on_the_structures_mesh": -1.97, "parting_Al1–C2_Å": 5.43, "forming_C2–H6_Å": 1.1, "bonded": "Al to 5 Al"}}, "at_the_top": {"bonds_to_the_slab_Å": {"Al1–Al(s)": [2.51, 2.72, 3.07], "Al1–Ta(s)": [2.75]}, "own_bonds_Å": {"Al1–C2": 2.24, "C2–H3": 1.1, "C2–H4": 1.1, "C2–H5": 1.1, "Al1–H6": 1.82}, "bader_charge_e": "not given, as its basins were doubtful", "work_function_eV": {"clean": 4.01, "with_it": 3.86}, "d_band_centre_of_the_bonded_atoms_when_clean_eV": 0.47, "largest_move_of_a_slab_atom_Å": 0.35, "wavenumbers_cm-1": "1336i 63 76 103 148 180 226 414 446 800 940 1122 1383 1397 1450 2916 2988 3057", "structure_Å": "Al1 0.00 0.00 1.37; C2 -1.43 0.05 3.09; H3 -0.89 0.91 3.50; H4 -2.49 0.35 3.00; H5 -1.33 -0.79 3.79; H6 -1.56 -0.75 1.91; Ta(s) -0.32 0.46 -1.32; Al(s) 1.15 -1.94 0.27; Al(s) -1.66 -1.77 0.14; Al(s) 1.07 2.53 -0.01"}}, "notes_on_the_results": {"doubts": ["The minimum just before the top, with the reactants side by side, lies 0.65 eV below them apart, so the barrier from there is that much higher."]}, "run_times": ["a search for a fragment's poses with the learned potential PET-MAD (89 atoms): 220 s on 16 vCPUs (Intel Xeon).", "a search for a step's saddles with the learned potential PET-MAD (90 atoms): 1,770 s on 16 vCPUs (AMD EPYC).", "rev-vdW-DF2 search for a saddle and its ends in our DFT code, with the learned potential PET-MAD choosing the steps, 2 runs (90 atoms): 1,001 to 1,483 s each on 16 vCPUs (Intel Xeon).", "rev-vdW-DF2 relaxation of a slab in our DFT code (84 atoms): 35 s on 16 vCPUs (AMD EPYC).", "rev-vdW-DF2 single point on a slab in our DFT code, with a search for lower electronic states, 3 runs (84 to 90 atoms): 18 to 240 s each on 16 vCPUs (AMD EPYC).", "r²SCAN+rVV10 single point on a slab in our DFT code, with a search for lower electronic states, 2 runs (84 to 90 atoms): 126 to 214 s each on 16 vCPUs (AMD EPYC, Intel Xeon).", "optB88-vdW single point on a slab in our DFT code, with a search for lower electronic states, 2 runs (84 to 90 atoms): 29 to 53 s each on 16 vCPUs (AMD EPYC).", "RPBE single point on a slab in our DFT code, with a search for lower electronic states, 2 runs (84 to 90 atoms): 28 to 57 s each on 16 vCPUs (AMD EPYC).", "searches for saddles and their ends with a learned potential, and not DFT (90 atoms): 33 s on one shared H100.", "rev-vdW-DF2 force constants of an adsorbate by finite differences in our DFT code (90 atoms): 591 s on 16 vCPUs (AMD EPYC)."]}